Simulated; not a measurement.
{"fragment": "CH3CHCH2", "formula": "C3H6", "face": "Ru(10-11)", "about": "Part of a network of reactions for the thermal atomic layer deposition of Ru on itself. The slab was cut from the crystal at rev-vdW-DF2's lattice (a = 2.711, c = 4.276 Å), and is 6.5 Å thick, with its lowest 50% of atoms held. In rev-vdW-DF2 its surface energy is 10% above that of the lowest face that was tried, (0001). In rev-vdW-DF2's tests of this slab with Cl, CO and an adatom, a finer k-mesh than the energies' moved an energy of adsorption by up to 0.02 eV (1.0%), a wider cell (where the site was the same) by 0.008 eV (0.4%), and more held layers by 0.09 eV (4.8%), where the percentages are of those energies' mean size.", "method": "Plane-wave PAW DFT. rev-vdW-DF2 made the structures and vibrations, from starts that learned potentials proposed, and r²SCAN+rVV10, optB88-vdW and RPBE are single points on those structures. optB88-vdW is close kin to rev-vdW-DF2, so their agreement shows little, and RPBE has no dispersion, so it binds large fragments too weakly. A star marks what is adsorbed. Each fragment is alone in its cell on a clean face, where a film that grows is crowded and rough. Energies are electronic, with no zero-point energy unless they say so. The slab is Ru56, with its lowest 28 atoms held, in a cell of 0.93 nm² by 22.5 Å, with a dipole correction. Its k-mesh is 2×2 shifted for structures and 3×3 for energies, which are extrapolated from a Gaussian smearing of 0.2 eV. Each energy had a search for lower electronic states. rev-vdW-DF2's also tested for a magnet, and the other methods have spin only where it found one. Free molecules and solids were relaxed in rev-vdW-DF2 too, in cells and meshes of their own, and each method has one cutoff for them and the slab. Atoms count as bonded within 1.22 times the sum of their covalent radii plus 0.1 Å, and hollows of different stacking aren't told apart. Wavenumbers are with the slab held still, so by the reduced mass the stretch of a bond to one of its atoms is too low, by up to about half where that atom is much the lighter.", "search": "The learned potential PET-MAD relaxed 112 starts, which were made by docking it at random sites. It then tried 64 changes to the lowest. Another learned potential relaxed 144 more starts. DFT relaxed 5 of the proposed structures.", "known_errors": ["Against 9 binding energies of H, O and small molecules on Ru, Rh and Ir, derived from measurements, the mean absolute error was 0.33 eV (29% of the mean size) in rev-vdW-DF2, 0.49 (43%) in r²SCAN+rVV10, 0.33 (29%) in optB88-vdW and 0.29 (25%) in RPBE. In rev-vdW-DF2, all of them were too strong. RPBE's error is mostly that of NH₃ and two alkanes, which it binds too weakly or not at all. In rev-vdW-DF2, 7 differences between them of over 0.2 eV (0.61 on average) were 25% off, and 100% had the right sign. So rev-vdW-DF2 missed our pass mark (0.2 eV and 25%, with differences under 50% off and 85% right in sign). Trends between faces are barely tested. No measured case had a halogen, a precursor or a large ligand, or was on Mo or a compound.", "A random 75 early fragments were searched again, about three times as hard and from another seed. In rev-vdW-DF2 that found a state over 0.1 eV lower (3% of a mean formation energy) in 6 of them, by at most 0.8 eV. The larger ones among them had had about 50 to 65 starts on PET-MAD, where later ones have 112."], "first_starts_that_became_something_else_on_PET-MAD": {"CH3CCH2* + H*": 1, "CH3CHCH* + H*": 1}, "adsorption_energy_eV": {"reaction": "CH3CHCH2(g) → CH3CHCH2*", "rev-vdW-DF2": -1.63, "r²SCAN+rVV10": -1.91, "optB88-vdW": -1.52, "RPBE": -0.57, "range": "1.34 eV, 95% of their mean size (0.39 eV without RPBE)", "signs": "agree"}, "formation_energy_eV": {"reaction": "3 CH4(g) → CH3CHCH2* + 3 H2(g)", "rev-vdW-DF2": 1.2, "r²SCAN+rVV10": 1.26, "optB88-vdW": 1.28, "RPBE": 2.47, "range": "1.27 eV, 82% of their mean size (0.08 eV without RPBE)", "signs": "agree"}, "desorption": {"about": "Whole, by detailed balance with an ideal gas, assuming that every collision sticks with no barrier, on 15 sites a nm². It may react sooner. The adsorbate's atoms vibrate harmonically on a rigid slab, with imaginary modes and those under 50 cm⁻¹ raised to that, which understates the entropy of what is loosely bound.", "°C": [200, 300, 400], "rev-vdW-DF2_zero_point_change_on_adsorbing_eV": -0.04, "free_energy_of_adsorption_at_10_Pa_eV": {"rev-vdW-DF2": [-0.37, -0.11, 0.16], "r²SCAN+rVV10": [-0.66, -0.39, -0.12], "optB88-vdW": [-0.26, 0.01, 0.27], "RPBE": [0.69, 0.96, 1.22]}, "log10_rate_constant_per_s": {"rev-vdW-DF2": [0.1, 3.1, 5.2], "r²SCAN+rVV10": [-2.9, 0.7, 3.1], "optB88-vdW": [1.3, 4.1, 6.1], "RPBE": [11.4, 12.5, 13.2], "range": [14.3, 11.8, 10.1], "range_without_RPBE": [4.2, 3.4, 3.0]}}, "in_rev-vdW-DF2": {"bonded": "C to 2 Ru (×2); H to 1 Ru", "bonds_to_the_slab_Å": {"C1–Ru(s)": [2.16, 2.36], "C4–Ru(s)": [2.15, 2.43], "H5–Ru(s)": [1.98]}, "own_bonds_Å": {"C1–H2": 1.14, "C1–H3": 1.09, "C1–C4": 1.46, "C4–H5": 1.15, "C4–C6": 1.51, "C6–H7": 1.1, "C6–H8": 1.1, "C6–H9": 1.1}, "bader_charge_e": -0.31, "bader_charges_e": {"C1": -0.24, "H2": 0.01, "H3": 0.05, "C4": -0.18, "H5": -0.0, "C6": 0.03, "H7": 0.01, "H8": 0.01, "H9": 0.01}, "work_function_eV": {"clean": 5.2, "with_it": 4.54}, "d_band_centre_of_the_bonded_atoms_when_clean_eV": -1.38, "largest_move_of_a_slab_atom_Å": 0.11, "wavenumbers_cm-1": "95 106 158 184 221 357 385 461 671 851 900 961 1027 1044 1072 1174 1248 1332 1348 1419 1422 2388 2490 2903 2968 2998 3035", "poses_and_their_eV_above_it_on_the_structures_mesh": [["C to 2 Ru (×2); H to 1 Ru", 0.0], ["C to 2 Ru (×2); H to 1 Ru (×2)", 0.0], ["C to 2 Ru; H to 1 Ru; C to 1 Ru", 0.12], ["C to 2 Ru; C to 1 Ru", 0.14], ["C to 3 Ru; C to 1 Ru", 0.23]], "structure_Å": "C1 0.00 0.00 1.85; H2 0.45 -1.05 1.86; H3 -0.81 0.09 2.58; C4 0.98 1.08 1.79; H5 2.05 0.68 1.66; C6 0.95 2.19 2.83; H7 1.39 1.84 3.78; H8 -0.09 2.50 3.03; H9 1.52 3.06 2.49; Ru(s) -0.35 1.24 0.11; Ru(s) -0.31 -1.49 0.04; Ru(s) 2.33 1.23 -0.23"}, "run_times": ["a search for a fragment's poses with the learned potential PET-MAD (65 atoms): 344 s on 16 vCPUs (AMD EPYC).", "relaxations with a learned potential, and not DFT (65 atoms): 18 s on one shared H100.", "rev-vdW-DF2 relaxation of a slab, 6 runs (56 to 65 atoms): 27 to 217 s each on 16 vCPUs (AMD EPYC, Intel Xeon).", "rev-vdW-DF2 single point on a slab, with a search for lower electronic states, 3 runs (56 to 65 atoms): 19 to 473 s each on 16 vCPUs (AMD EPYC, Intel Xeon).", "r²SCAN+rVV10 single point on a slab, with a search for lower electronic states, 2 runs (56 to 65 atoms): 119 to 134 s each on 16 vCPUs (AMD EPYC).", "optB88-vdW single point on a slab, with a search for lower electronic states, 2 runs (56 to 65 atoms): 45 to 79 s each on 16 vCPUs (AMD EPYC, Intel Xeon).", "RPBE single point on a slab, with a search for lower electronic states, 2 runs (56 to 65 atoms): 37 to 65 s each on 16 vCPUs (AMD EPYC, Intel Xeon).", "rev-vdW-DF2 force constants of an adsorbate by finite differences in the DFT code, 2 runs (65 atoms): 323 to 326 s each on 16 vCPUs (AMD EPYC)."]}